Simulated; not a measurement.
{"formula": "SrMg2N2", "space_group": "P-3m1", "property": "vacancy", "of": {"defect": "N vacancy", "charge": 0}, "method": {"name": "r²SCAN supercell, relaxed in a fixed cell", "program": "dft", "known_error": "In 25 pure metals the vacancy's energy was 0.3 eV from the measured one on average and up to 1.1 eV off, and five vacancies other than O's in compounds with a gap were 0.2 to 1.1 eV too low; no alloy or metallic compound was checked, and of magnetic compounds only two oxides, whose O vacancies were 0.3 and 0.9 eV too high."}, "notes": ["It is in a supercell of 90 atoms that repeats every 10.8 Å.", "In the compound the chemical potential of N is at most its element's, and wherever it is lower, the vacancy costs less by as much.", "This functional tends to spread electrons that may really be localised, with a distortion and a deep level, and no starting structure was made to localise a single one.", "Only the neutral defect was calculated, though in a crystal with a gap a charged one may cost less.", "The remaining notes are on the crystal's structure and ground state.", "The gap in r²SCAN is typically 20 to 30% too narrow, by our tests."], "values": {"formation_energy_with_its_atom_put_in_its_element_eV": 4.21, "the_same_with_no_atom_moved_eV": 4.7, "element_as": "N₂ molecules", "change_of_net_moment_muB": null}, "structure": {"cell": {"a": 3.612, "c": 6.346}, "sites": [["Sr", "1a", 0, 0, 0], ["Mg", "2d", "1/3", "2/3", 0.3694], ["N", "2d", "1/3", "2/3", 0.7195]], "relaxed_in": "r²SCAN", "starting_structure": "a calculated one from the Materials Project"}, "ground_state": {"method": "r²SCAN", "program": "dft", "energy_above_hull_meV_per_atom": 0, "magnetic_order": "none"}, "notes_on_the_results": {"notes": ["Relaxing moves the nearest atoms: 4 Mg by 0.12 Å outwards on average.", "It has no moment in this cell, where both spins share an odd number of electrons equally, though a lone vacancy would have at least one unpaired. A state with 1.0 μB lies 0.04 eV lower in this cell. It was set aside, since it lies higher once each has its estimated correction for band filling. That estimate is rough for such a vacancy, so its moment is unsure. The crystal's gap in r²SCAN is 2.42 eV, and the vacancy leaves 2.0 electrons in it, about 0.6 eV above the valence band, and 1.0 electrons in the conduction band or near it. Electrons or holes crowd the band of so small a cell, and an estimate of that, 0.09 eV, has been taken off the energy. Even so, the vacancy's energy can lie 0.5 eV from a lone one's.", "A learned potential (PET-OMat) gave DFT its first guess, and found no other low minimum by pushing the atoms around this vacancy."]}, "run_times": {"this_property": ["The learned potential PET-OMat, relaxations of a supercell with a vacancy (89 atoms, 1 defect position): 58 s on 16 vCPUs (AMD EPYC).", "r²SCAN relaxation in a fixed cell, 2 runs (9 k-points, 4 steps): 96 s (89 atoms) and 2.5 min (90 atoms) on 4 vCPUs (Intel Xeon).", "r²SCAN relaxation in a fixed cell (89 atoms, 9 k-points, spin-polarised, 10 steps): 8 s on one H100 GPU.", "r²SCAN single point, 6 runs: from 6 s (5 atoms, 162 k-points) to 3.6 min (89 atoms, 9 k-points, spin-polarised) on 4 vCPUs, summing to 9.6 min.", "Together these used 70 vCPU-minutes and 8 s of an H100.", "Its runs, timed or not, include those on the perfect crystal, but not any shared ones behind its element's energy."]}}